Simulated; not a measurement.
{"formula": "Bi2NiMnO6", "space_group": "C2/c", "property": "relaxed structure and formation energy", "method": {"name": "r²SCAN+U (U = 2.4 eV on Ni and 1.7 eV on Mn)", "program": "dft", "known_error": "On oxides and halides with a U in our tests, it missed measured formation enthalpies by 0.03 eV per atom and volumes by 1% on average. Its competing phases and elements may have used any of our builds. Put on one zero, their energies agreed within 0.13 meV per atom in nine of ten, but about one magnetic run in fifty ended in another state."}, "notes": ["The values with spin–orbit coupling rest on a further run, with no atom moved and the spins started along c. All the others leave it out. In our tests on four compounds of Pb, formation energies lay 0.12 eV per atom below measured enthalpies on average without the coupling, and 0.03 below with it.", "The hull is built from a list of measured and predicted phases of these elements, in the same method. Most of those were relaxed by a learned potential and then loosely by DFT, which in a few left the potential's cell as it was.", "The energies of the metals with a U, and of O₂, F₂ and Cl₂, each have a shift that is fitted to measured formation enthalpies.", "A label such as O1 counts that element's sites, in the structure's order.", "The formation energy is relative to rhombohedral Bi, Ni's fitted energy, Mn's fitted energy and O₂'s fitted energy.", "In our tests on oxides, the gap in r²SCAN with a U missed measured ones by 0.5 eV on average, and was about as often too wide as too narrow.", "r²SCAN+U can choose the wrong magnetic order, or give one to a crystal that really has none."], "caution": "Some of these results are doubtful; see the notes after them.", "structure": {"cell": {"a": 9.479, "b": 5.432, "c": 9.583, "beta": 107.8}, "sites": [["Bi", "8f", 0.1324, 0.2206, 0.6248], ["Ni", "4e", 0, 0.2379, 0.25], ["Mn", "4c", 0.25, 0.25, 0], ["O", "8f", 0.0912, 0.1938, 0.0819], ["O", "8f", 0.1512, 0.0382, 0.8426], ["O", "8f", 0.1604, 0.4648, 0.3862]], "relaxed_in": "r²SCAN+U (U = 2.4 eV on Ni and 1.7 eV on Mn)", "before_relaxation": {"source": "a calculated one from the Materials Project", "space_group": "C2", "cell": {"a": 9.614, "b": 5.509, "c": 9.67, "beta": 108.09}, "sites": [["Bi", "4c", 0.1329, 0, 0.3766], ["Bi", "4c", 0.135, 0.5637, 0.8743], ["Ni", "2a", 0, 0.0234, 0], ["Ni", "2b", 0, 0.5439, 0.5], ["Mn", "4c", 0.248, 0.0361, 0.7509], ["O", "4c", 0.0867, 0.9827, 0.8297], ["O", "4c", 0.0921, 0.5907, 0.3308], ["O", "4c", 0.1495, 0.8192, 0.5936], ["O", "4c", 0.1565, 0.7549, 0.0907], ["O", "4c", 0.158, 0.319, 0.6341], ["O", "4c", 0.1596, 0.2562, 0.1305]]}}, "values": {"formation_energy_eV_per_atom": -1.499, "energy_above_hull_meV_per_atom": 15, "band_gap_eV": 1.35, "gap_is_direct": false, "least_direct_gap_eV": 1.39, "density_g_per_cm3": 8.87, "volume_Å3_per_atom": 11.74, "magnetic_order": "ferromagnetic", "kind_of_order_is_decided_in_this_method": true, "net_moment_μB_per_formula_unit": 5.0, "formation_energy_with_spin_orbit_eV_per_atom": -1.405, "band_gap_with_spin_orbit_eV": 1.27, "dimensions_of_bonding": 3, "is_polar": false, "nearest_neighbours_Å": {"Mn–O": 1.9, "Ni–O": 2.06, "Bi–O": 2.24}, "neighbours": {"Bi": "8 O at 2.24 to 2.98 Å [1 more O at 3.10 Å]", "Ni": "6 O (2 at 2.06 and 4 at 2.08 Å) [NiO₆ octahedron, angles 81 to 107°]", "Mn": "6 O (2 at 1.90, 2 at 1.92 and 2 at 1.94 Å) [MnO₆ octahedron, angles 85 to 95°]", "O1": "1 Mn at 1.92 Å, 1 Ni at 2.06 Å and 2 Bi at 2.30 and 2.42 Å", "O2": "1 Mn at 1.90 Å, 1 Ni at 2.08 Å and 3 Bi (1 at 2.27, 1 at 2.62 and 1 at 2.97 Å)", "O3": "1 Mn at 1.94 Å, 1 Ni at 2.08 Å and 3 Bi (1 at 2.24, 1 at 2.73 and 1 at 2.98 Å)"}, "shortest_distances_of_other_pairs_Å": {"Bi–Mn": 3.17, "Bi–Ni": 3.18, "Bi–Bi": 3.75, "Ni–Mn": 3.85}, "lowest_mixture_of_other_formulas": [{"formula": "Bi2O3", "space_group": "P2_1/c", "share_of_atoms": 0.5, "formation_energy_eV_per_atom": -1.373, "structure_is_from": "the Materials Project"}, {"formula": "NiMnO3", "space_group": "R-3", "share_of_atoms": 0.5, "formation_energy_eV_per_atom": -1.655, "structure_is_from": "the Materials Project"}], "energy_above_that_mixture_meV_per_atom": 15}, "measured": ["Measured on Bi2NiMnO6 (monoclinic rock-salt ordered double perovskite, C2): saturation moment per atom 0.41 μB (ceramic, 5 K, SQUID magnetometry).", "Measured on Bi2NiMnO6 (monoclinic double perovskite, C2): saturation moment per atom 0.41 μB (ceramic, 5 K, magnetic hysteresis loop).", "Measured on Bi2NiMnO6 (C2): saturation moment per atom 0.4 μB (bulk)."], "notes_on_the_results": {"notes": ["DFT reaches this structure both by itself and after a learned potential has taken the relaxation's first steps. No distortion of lower symmetry was looked for, except any that an order of spins or orbitals brings, so the crystal may be unstable against one.", "The crystal's relaxation began in space group C2 with 20 atoms in the primitive cell, and ended within 0.03 Å of the higher symmetry of space group C2/c.", "Through its 8 O, Bi shares a face with 1 Ni, edges with 5 Bi, 2 Ni and 4 Mn, and corners with 4 Bi and 1 Ni. Through its 6 O, Ni shares faces with 2 Bi, edges with 4 Bi, and corners with 2 Bi and 6 Mn. Through its 6 O, Mn shares edges with 8 Bi, and corners with 6 Ni.", "Another structure of this formula, one from the Materials Project in space group P2_1/c, lies 4 meV per atom above the crystal, which counts as a tie, and its volume is about 2% smaller.", "The relaxed crystal is itself among the listed phases, one from the Materials Project, and the Materials Project or the COD lists a sample in its space group.", "The gap depends on the magnetic order: on the k-points of the final runs in r²SCAN+U, an order with opposed spins at +13.3 meV per Ni or Mn atom has a gap about 0.3 eV wider than the given order's.", "Occupations of the d shells' natural orbitals, out of 1 for each spin, with U = 1.7 eV on Mn and 2.4 eV on Ni: Ni, majority 1.00 × 3, 0.98 × 2 and minority 1.00, 0.99 × 2, 0.15, 0.14; Mn, majority 0.99 × 3, 0.52 × 2 and minority 0.30, 0.29, 0.13, 0.12, 0.11.", "The band gap is indirect, from a point near k = (1, 0.17, 0) to the zone-boundary point k = (0.5, 0.5, −0.5). Both edges of the gap belong to the majority spin. The least direct gap within one spin lies at the zone-boundary point k = (1, 0, 0). Here k is in the reciprocal axes of the conventional cell."]}, "run_times": {"relaxation_and_ground_state": ["The learned potential PET-OMat, first guess at the structure, which DFT may not use (20 atoms): 7 s on 4 vCPUs (AMD EPYC).", "r²SCAN+U single point, 5 runs (20 atoms): from 14 s (48 k-points, spin-polarised, light settings) to 35 s (48 k-points, spin-polarised) on 4 vCPUs (AMD EPYC), summing to 2.2 min.", "r²SCAN+U single point, 11 runs (spin-polarised): from 9 s (20 atoms, 64 k-points, light settings) to 66 s (80 atoms, 48 k-points) on 16 vCPUs (AMD EPYC), summing to 3.8 min.", "r²SCAN+U relaxation, 7 runs (spin-polarised): from 12 s (20 atoms, 24 k-points, 5 steps) to 3.7 min (80 atoms, 12 k-points, 9 steps) on 16 vCPUs (AMD EPYC), summing to 7.6 min.", "r²SCAN+U single point with band energies, 4 runs (20 atoms, spin-polarised): from 13 s (30 k-points, bands at 15 k-points) to 52 s (192 k-points, bands at 98 k-points) on 16 vCPUs (AMD EPYC), summing to 2.0 min.", "r²SCAN+U+SOC single point with band energies (20 atoms, 30 k-points, bands at 15 k-points): 2.1 min on 16 vCPUs (AMD EPYC).", "Together these used 4.3 vCPU-hours."]}}